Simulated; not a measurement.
{"formula": "Sn2P2O7", "space_group": "P-1", "property": "Mössbauer parameters", "of": {"nucleus": "119Sn"}, "method": {"name": "r²SCAN", "program": "dft", "known_error": "In our tests its isomer shifts missed 27 measured ones by 0.12 mm/s on average, and its splittings were typically a quarter off, and too large for tin(II)."}, "notes": ["The parameters are for atoms at rest. Velocities are for the γ ray of 23.87 keV. The splitting has the sign of eQVzz, for the excited level's tabulated quadrupole moment Q of −132 mb (Stone, IAEA, INDC(NDS)-0833, 2021). A site's number counts its element's sites in the structure's order.", "The isomer shift is against CaSnO₃ or SnO₂, from the density at the nucleus by a straight line that is fitted to the measured shifts of 27 sites. How well it ranks similar crystals hasn't been tested.", "Spin–orbit coupling is left out, which can move the gradients at and beside Sn. In our tests it moved some heavy elements' by next to nothing, and Bi's in Bi₂Se₃ by over half.", "The remaining notes are on the crystal's structure and ground state.", "The gap in r²SCAN is typically 20 to 30% too narrow, by our tests."], "values": {"sites": {"Sn1": {"isomer_shift_mm_per_s": 3.34, "quadrupole_splitting_mm_per_s": 1.9, "Vzz_1e21_V_per_m2": -22.9, "asymmetry": 0.09, "Vzz_axis": "at 52° to its shortest bond (to O)"}, "Sn2": {"isomer_shift_mm_per_s": 3.5, "quadrupole_splitting_mm_per_s": 1.89, "Vzz_1e21_V_per_m2": -22.7, "asymmetry": 0.16, "Vzz_axis": "at 50° to its shortest bond (to O)"}, "Sn3": {"isomer_shift_mm_per_s": 3.44, "quadrupole_splitting_mm_per_s": 1.81, "Vzz_1e21_V_per_m2": -21.7, "asymmetry": 0.17, "Vzz_axis": "at 44° to its shortest bond (to O)"}, "Sn4": {"isomer_shift_mm_per_s": 3.26, "quadrupole_splitting_mm_per_s": 2.02, "Vzz_1e21_V_per_m2": -24.3, "asymmetry": 0.19, "Vzz_axis": "at 50° to its shortest bond (to O)"}}, "mean_isomer_shift_mm_per_s": 3.39}, "structure": {"cell": {"a": 5.32, "b": 11.554, "c": 11.699, "alpha": 99.82, "beta": 98.19, "gamma": 97.97}, "sites": [["Sn", "2i", 0.1549, 0.341, 0.4662], ["Sn", "2i", 0.2294, 0.8631, 0.9698], ["Sn", "2i", 0.2854, 0.0053, 0.6444], ["Sn", "2i", 0.3113, 0.5584, 0.1297], ["P", "2i", 0.1824, 0.2161, 0.8473], ["P", "2i", 0.1961, 0.7642, 0.3496], ["P", "2i", 0.2974, 0.62, 0.7626], ["P", "2i", 0.303, 0.1727, 0.2395], ["O", "2i", 0.0345, 0.7678, 0.0833], ["O", "2i", 0.0937, 0.2531, 0.7226], ["O", "2i", 0.1344, 0.5979, 0.6403], ["O", "2i", 0.1349, 0.1791, 0.3353], ["O", "2i", 0.1514, 0.1249, 0.1167], ["O", "2i", 0.1534, 0.7593, 0.4752], ["O", "2i", 0.1817, 0.6939, 0.8545], ["O", "2i", 0.2295, 0.0882, 0.8171], ["O", "2i", 0.3335, 0.8847, 0.3389], ["O", "2i", 0.3196, 0.6602, 0.2996], ["O", "2i", 0.3533, 0.5035, 0.7947], ["O", "2i", 0.429, 0.3009, 0.9056], ["O", "2i", 0.4217, 0.3105, 0.2458], ["O", "2i", 0.4695, 0.8913, 0.7382]], "relaxed_in": "r²SCAN", "starting_structure": "a measured one from the Crystallography Open Database"}, "ground_state": {"method": "r²SCAN", "program": "dft", "energy_above_hull_meV_per_atom": 0, "magnetic_order": "none"}, "notes_on_the_results": {"notes": ["By Löwdin's projections, Sn1's valence shell holds 1.77 s and 1.21 p electrons, of which the p orbital along the axis of Vzz holds 0.59 electrons, and the two across it 0.31 each on average; Sn2's valence shell holds 1.78 s and 1.20 p electrons, of which the p orbital along the axis of Vzz holds 0.58 electrons, and the two across it 0.31 each on average; Sn4's valence shell holds 1.75 s and 1.24 p electrons, of which the p orbital along the axis of Vzz holds 0.61 electrons, and the two across it 0.32 each on average. These counts move charge from anions to cations, so they compare only between sites with like neighbours, and to about 0.03 electron. In our tests such counts followed large changes of a gradient, but not always those of about 10%. In a few test crystals an s electron was worth about +3.6 mm/s of shift, and a p electron −0.4."]}, "run_times": {"this_property": ["r²SCAN single point with electric field gradients (44 atoms, 63 k-points): 27 s on 16 vCPUs (AMD EPYC).", "r²SCAN single point (44 atoms, 63 k-points): 46 s on 16 vCPUs (AMD EPYC).", "Together these used 19 vCPU-minutes."]}}